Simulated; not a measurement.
{"formula": "Ca8Rh2Ir", "space_group": "Cm", "property": "electric field gradients and quadrupole couplings", "method": {"name": "r²SCAN", "program": "dft", "known_error": "These runs use's own PAW data, which differ from the ground state's."}, "notes": ["The gradients are for atoms at rest. Vzz is the tensor's principal value of largest size. A coupling is the size of eQVzz/h, for the isotope's tabulated quadrupole moment Q (Stone, IAEA, INDC(NDS)-0833, 2021). A site's number counts its element's sites in the structure's order.", "Spin–orbit coupling is left out, which can move the gradients at and beside Ir. In our tests it moved some heavy elements' by next to nothing, and Bi's in Bi₂Se₃ by over half."], "caution": "Some of these results are doubtful; see the notes after them.", "structure": {"cell": {"a": 8.493, "b": 12.829, "c": 6.273, "beta": 111.26}, "sites": [["Ca", "2a", 0, 0, 0], ["Ca", "2a", 0.2993, 0, 0.6072], ["Ca", "4b", 0.1321, 0.2977, 0.7762], ["Ca", "4b", 0.3558, 0.3683, 0.3748], ["Ca", "4b", 0.4374, 0.1361, 0.1691], ["Rh", "4b", 0.1654, 0.1855, 0.3249], ["Ir", "2a", 0.64, 0, 0.9929]], "relaxed_in": "r²SCAN", "starting_structure": "a calculated one from the Alexandria database"}, "values": {"sites": {"Ca1": {"Vzz_1e21_V_per_m2": 1.67, "asymmetry": 0.07, "isotope": "43Ca", "quadrupole_coupling_size_MHz": 1.64, "highest_NQR_line_MHz": 0.352}, "Ca2": {"Vzz_1e21_V_per_m2": 2.39, "asymmetry": 0.09, "isotope": "43Ca", "quadrupole_coupling_size_MHz": 2.35, "highest_NQR_line_MHz": 0.504}, "Ca3": {"Vzz_1e21_V_per_m2": -2.7, "asymmetry": 0.41, "isotope": "43Ca", "quadrupole_coupling_size_MHz": 2.66, "highest_NQR_line_MHz": 0.561}, "Ca4": {"Vzz_1e21_V_per_m2": 1.73, "asymmetry": 0.38, "isotope": "43Ca", "quadrupole_coupling_size_MHz": 1.7, "highest_NQR_line_MHz": 0.36}, "Ca5": {"Vzz_1e21_V_per_m2": 3.18, "asymmetry": 0.77, "isotope": "43Ca", "quadrupole_coupling_size_MHz": 3.13, "highest_NQR_line_MHz": 0.629}, "Rh": {"Vzz_1e21_V_per_m2": -5.93, "asymmetry": 0.17}, "Ir": {"Vzz_1e21_V_per_m2": -5.71, "asymmetry": 0.9, "Vzz_axis": "at 65° to its shortest bond (to Ca)", "isotope": "191Ir", "quadrupole_coupling_size_MHz": 113, "highest_NQR_line_MHz": 63.4}}}, "ground_state": {"method": "r²SCAN", "program": "dft", "energy_above_hull_meV_per_atom": 75, "magnetic_order": "none"}, "notes_on_the_results": {"notes": ["By Löwdin's projections in the DFT code, Ir's d orbitals hold 8.44 electrons, and dxy + dx²−y² − (dxz + dyz)/2 − dz² is 0.00, with z along the axis of Vzz. These counts move charge from anions to cations, so they compare only between sites with like neighbours, and to about 0.03 electron. A positive imbalance makes Vzz more positive, but uneven p orbitals, which aren't counted, often outweigh it.", "The gradient at Ir is less sure than the known error says.", "At Ca1, Ca2, Ca3, Ca4, Ca5 and Rh, a coarser mesh of k-points may change the gradient by up to a quarter, or by 0.04 × 10²¹ V/m² where it is small.", "Where the asymmetry is near 1, Vzz's sign and axis say little."]}, "run_times": {"this_property": ["r²SCAN single point with electric field gradients (11 atoms, 576 k-points): 6.0 min on 4 vCPUs (Intel Xeon).", "r²SCAN single point with electric field gradients on a coarser k-mesh as a check (11 atoms, 288 k-points): 2.2 min on 4 vCPUs (Intel Xeon).", "r²SCAN single point (11 atoms, 288 k-points): 29 s on 16 vCPUs (AMD EPYC).", "Together these used 40 vCPU-minutes."]}}